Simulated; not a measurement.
{"formula": "CaSc2GaO", "space_group": "P4/mmm", "property": "orbital make-up of the electronic states", "method": {"name": "r²SCAN, with Löwdin's projections of the states", "program": "our DFT code", "known_error": "In our tests on 61 crystals, our DFT code and VASP agreed within 0.05 eV on a centre and 1 point on a share nine times in ten, but another choice of orbitals often changes a share by 10 to 60% of itself, and typically moves a centre by 0.1 eV, or by 0.3 for an early metal's d and 0.7 for a metal's p."}, "notes": ["Our DFT code projects the states on free atoms' orbitals, made orthogonal by Löwdin's method, and our own script averages over energy, so counts and shares are approximate.", "A shell's centre is the mean energy of the middle 80% of its filled states, over all its element's atoms, and its marks are the means around their 10% and 90% points. Its count includes its share of the bonds, so a formally empty shell has one too.", "What a shell has below the lowest energy that is counted, as in the 2s bands of N, O and F, is left out, so its count can be short.", "Energies are from the Fermi level, and states are counted down to −12 eV, or −17 for Ga 4s. A shell may have gaps between its marks, so its centre is a mean and needn't be a level. Weight in a distant band can pull a mark far out, and the centre too.", "Densities of states are of both spins, and are converged to about 5%, except beside narrow peaks and in dips. Those at the Fermi level are averaged over about 0.1 eV, so beside a steep edge they take in its tail.", "The rest of the states lies in shells that aren't named, such as most elements' outer s, or in no orbital, as between the atoms. Most metals' empty p shells aren't projected on, so their neighbours' counts and shares take in part of that weight.", "The empty d shell of Ca is projected on for the shares, and not for the counts.", "The d shells of Ca and Sc are wide enough to take in part of the neighbours' states, so their weight in the filled states and at the Fermi level can be too high."], "values": {"filled_shells": {"Sc 3d": {"electrons_per_atom": 1.8, "centre_eV": -2.15, "lower_mark_eV": -6.8, "upper_mark_eV": -0.2}, "Ga 4s": {"electrons_per_atom": 1.4, "centre_eV": -6.5, "lower_mark_eV": -7.5, "upper_mark_eV": -5.3}, "Ga 4p": {"electrons_per_atom": 3.1, "centre_eV": -1.94, "lower_mark_eV": -3.1, "upper_mark_eV": -1.1}, "O 2p": {"electrons_per_atom": 5.1, "centre_eV": -6.72, "lower_mark_eV": -7.5, "upper_mark_eV": -6.1}}, "states_at_the_fermi_level_per_eV_per_atom": 0.45, "mean_states_per_eV_per_atom_in_ranges_from_the_fermi_level": {"−1.5 to 0 eV": 0.41, "−0.3 to 0 eV": 0.37, "0 to 0.3 eV": 0.6, "0 to 1.5 eV": 0.99}, "shares_at_the_fermi_level_percent": {"Sc 3d": 82, "Ca 3d": 12, "O 2p": 1, "Ga 4p": 1, "the rest": 4}, "states_at_the_fermi_level_per_eV_per_atom_of_its_element": {"Ca 3d": 0.26, "Sc 3d": 0.92, "Ga 4s": 0.003, "Ga 4p": 0.013, "O 2p": 0.02}}, "structure": {"cell": {"a": 4.4, "c": 4.6}, "sites": [["Ca", "1a", 0, 0, 0], ["Sc", "2e", 0, 0.5, 0.5], ["Ga", "1c", 0.5, 0.5, 0], ["O", "1b", 0, 0, 0.5]], "relaxed_in": "r²SCAN", "starting_structure": "a calculated one from the Alexandria database"}, "ground_state": {"method": "r²SCAN", "program": "our DFT code", "energy_above_hull_meV_per_atom": 80, "magnetic_order": "none"}, "notes_on_the_results": {"notes": ["Within 1.5 eV of the Fermi level the density of states, per eV and atom and averaged over about 0.1 eV, is highest (1.68) at +1.10 eV. Within 1.5 eV of the Fermi level it is lowest (0.10) at −0.75 eV."]}, "run_times": {"this_property": ["Our DFT code, r²SCAN single point with density of states, 2 runs (5 atoms, 8×8×8 k-mesh, 3,150-point k-mesh for the density of states): 21 to 22 s each on 4 vCPUs (AMD EPYC).", "Of these, the runs added for the analysis of the shells (methods run: r²SCAN) used 84 vCPU-seconds.", "Of these, the runs added for the analysis of the Fermi level (methods run: r²SCAN) used 88 vCPU-seconds.", "A calculation may also rest on runs that weren't added for it."]}}